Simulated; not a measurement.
{"defect": "Si in place of Hf", "place": "1.0 Å from the electrode's outer plane at interface 1", "stack": "orthorhombic Hf₀.₅Zr₀.₅O₂ between W(001) electrodes", "series": ["Si in place of the oxide's cation, in a stack of orthorhombic Hf₀.₅Zr₀.₅O₂ between W(001) electrodes, by its depth", "Impurities in place of the oxide's cation at interface 1, in a stack of orthorhombic Hf₀.₅Zr₀.₅O₂ between W(001) electrodes, by the element", "Si in place of the oxide's cation at the interface, for orthorhombic Hf₀.₅Zr₀.₅O₂ between electrodes, by the electrode"], "model": "The clean cell has 258 atoms and an area of 133 Å², with sides of 11.4 and 11.7 Å. It repeats the electrode and the oxide with no vacuum, so it's a shorted capacitor with two interfaces, whose outer planes of metal are 18.3 Å apart. The electrode is 6 atomic planes of bcc W(001). It's strained by +3.0% and −1.2% in the plane, to fit the oxide, which has r²SCAN's lattice. The oxide has its exact formula, with no further oxygen for the electrode. Its interior is polarised across the layers, from interface 2 towards interface 1, and its planes of Hf and Zr alternate. From interface 1 to 2, its planes of 10 cations have 10, 20, 20, 20, 20, 18 and 12 O atoms before, between and after them. At interface 2 the electrode has drawn O outwards, so that the oxide's outer layers there are rebuilt and have O vacancies of their own. The learned potential PET-MAD annealed its faces from 2200 K, with springs that kept the electrode whole and the layers from mixing. r²SCAN took the lowest of 3 such stacks, tried 14 local disturbances on it (none of the last round lowered it by over 0.06 eV), and relaxed its atoms and period. It is one model, and a real interface has many structures.", "method": "Plane-wave PAW DFT, with waves that fade out about a cutoff of 510 eV and end at 561, a shifted 2×2×1 k-mesh and 0.2 eV of Gaussian smearing, extrapolated to none. The meta-GGA r²SCAN relaxed all the atoms. The screened hybrid HSE06, the meta-GGA LAK and the GGA PBEsol are single points on its structures. Each functional's last run had a search for lower electronic states, and a free spin unless a note says otherwise. A hybrid gives the oxide the widest gap of these, and is the least suited to the metal. The learned potential PET-MAD relaxed 15 starts at this site. r²SCAN relaxed 4 of the resulting forms. Before r²SCAN's lowest form was chosen, another learned potential relaxed 64 distortions of the best so far, and r²SCAN relaxed 2 of the new forms that it gave. The lattice is the clean stack's. Every formation energy includes r²SCAN's step to a 4×4×1 mesh, which is −0.01 eV. The oxide's band edges are its bulk's in the same functional, lined up by the potential at its inner atoms. The cell is neutral, so any charge on the defect comes from the electrodes, whose Fermi level sets it. Every value is for this cell's 7.5 × 10¹³ defects per cm², with no correction to a lone defect. Inside the oxide that density favours smaller charges, lowers a positive defect's levels and raises a negative one's. No value has vibrations or temperature.", "known_errors": "Against 10 measured barriers for electrons, in stacks with stoichiometric interfaces, HSE06 was 1.34 eV off on average (42% of their size), mostly too low. That failed our check, as it did no better between like cases than predicting no change. Against 8 measured barriers for electrons, in stacks with oxidised interfaces, HSE06 was 0.80 eV off on average (25% of their size), mostly too low. That failed our check, as it did no better between like cases than predicting no change. A defect's shift of the barrier had the measured sign in 9 of 9 cases in HSE06, as a median over sites, though 7 of those medians were under 0.1 eV. No formation energy or size of a shift was checked. Where this model's barriers differ from a real gate's, a defect inside the oxide can take another charge there, and its energy differs by about its charge times that. In r²SCAN, doubling the cell's area (at one k-point) lowered the formation energies of charged defects inside the oxide by 0.07 to 0.21 eV in HfO₂ (four cases, averaging 3.5% of their mean size) and by 0.4 to 0.5 eV in SiO₂ (three, 23%). It moved two in amorphous Al₂O₃ by −0.1 and +0.7 eV, the second of which had rebuilt the small cell's glass, and two at an interface by up to 0.06 eV. A harder search, from other random starts, agreed within 0.02 eV in 22 of 23 sampled cases, and lowered one O vacancy in a glass by 1.4 eV (23%). Both used only PET-MAD. Further starts from another learned potential lowered 5 of 50 cases by over 0.1 eV, by a median of 0.4 eV (19%) and up to 4.8, and the method says whether this case had those. No search annealed, so a lower form can still be missed, above all in a glass.", "notes": ["In r²SCAN the bonding also changed over 5 Å from the defect (Hf95–O113), which is particular to this model, and the bands' shifts include that dipole.", "In PBEsol the oxide's inner atoms hold a little charge at the Fermi level, in the tails of the electrode's states or in states of their own.", "In LAK the spins of far atoms differ from the clean stack's, which adds noise to that energy."], "conventions": "A formation energy exchanges atoms with Si and hcp Hf. A solid element has its r²SCAN structure and no spin, and a hybrid's energy for a metal is a doubtful zero. Edges and peaks count from the Fermi level, and the near atoms' places from the defect, with z rising through the oxide from interface 1 to 2. The barrier runs from the Fermi level to the oxide's conduction edge. The bands' shift fades towards a far electrode because the two are shorted. The barrier's shift follows that of the bands back to the nearer interface, and a positive one raises the electrode's effective work function. A peak is one in the density of Kohn–Sham states on the oxide's atoms near the defect, between −5 and +2.8 eV, and isn't a charge transition level. An orbital of both spins that lay wholly on those atoms would count as two states.", "the_site_in_the_clean_stack_in_r²SCAN": [{"atom": "Hf92", "bonds_angstrom": ["O 2.07", "O 2.18", "O 2.19", "O 2.21", "O 2.21", "O 2.25"], "bader_charge": 2.4}], "electron_barrier_of_the_clean_interface_eV": {"HSE06": 1.09, "LAK": 0.78, "r²SCAN": 0.76, "PBEsol": 0.59}, "agreement_of_the_functionals": {"formation_energy": "the same sign in all, with a spread of 0.49 eV, or 29% of its mean size", "shift_of_the_barrier": "the same sign in all, with a spread of 0.05 eV, or 34% of its mean size"}, "relaxed_structure": {"r²SCAN": {"bonds_angstrom": {"Si259": {"W75": 2.48, "W76": 2.51, "W78": 2.56, "W63": 2.57, "W69": 2.6, "Hf89": 2.86}}, "new_bonds_between_host_atoms_angstrom": {"W66–O82": 2.15, "Hf93–O111": 2.19, "Hf95–O113": 2.11}, "broken_bonds_angstrom": {"O87–Hf95": 3.1}, "largest_move_of_a_host_atom_angstrom": {"within 5 Å": 1.53, "beyond": 0.65}, "near_atoms_angstrom": {"Si259": [0.0, 0.0, 0.0], "W75": [2.27, 0.19, -0.98], "W76": [-0.49, 2.31, -0.87], "W78": [-2.27, -0.55, -1.03], "W63": [-0.03, -0.07, -2.57], "W69": [0.38, -2.32, -1.12], "Hf89": [-2.22, 0.67, 1.68], "O81": [0.45, -2.74, 0.94], "O99": [-0.49, 1.1, 2.79], "O101": [-1.52, -1.24, 2.7], "Hf90": [-1.59, -2.79, 1.06], "Hf93": [2.19, -1.98, 1.68], "O80": [-3.1, -1.17, 0.83], "O82": [3.34, -0.75, 0.45], "O88": [-2.02, 2.75, 0.55], "O111": [1.97, -0.27, 3.04], "O83": [0.34, 3.77, 0.42]}}}, "other_minima_without_the_electronic_search": {"r²SCAN": [{"eV_higher": 0.46, "bonded_to": "three W and one O"}, {"eV_higher": 1.87, "bonded_to": "three O and one W"}, {"eV_higher": 2.17, "bonded_to": "three O and one W"}, {"eV_higher": 2.25, "bonded_to": "three O and one W"}]}, "electrons": {"HSE06": {"oxide_edges_nearest_the_defect_in_the_clean_stack_eV": {"valence": -4.48, "conduction": 1.09}, "those_edges_as_the_layer_of_defects_shifts_them_eV": {"valence": -4.35, "conduction": 1.21}, "peaks_that_it_adds_in_that_gap": [{"eV": -3.57, "state": "filled", "states_on_the_near_atoms": 0.8, "mostly_on": ["Si259", "O82"]}], "bader_electrons_gained_by_the_electrode": -2.03, "bader_charges": {"Si259": -0.7, "W75": 0.48, "W76": 0.72, "W78": 0.19, "W63": 0.04, "W69": 0.29, "Hf89": 2.54}, "their_changes_from_the_clean_stack": {"W75": 0.25, "W76": 0.25, "W78": 0.28, "W63": 0.02, "W69": 0.06, "Hf89": 0.13}, "spin_on_the_near_atoms_muB": 0.0, "shift_of_the_oxide's_bands_eV_by_distance_from_that_interface": {"4 Å": 0.14, "7 Å": 0.13, "9 Å": 0.09, "12 Å": 0.06, "14 Å": 0.06}}, "LAK": {"oxide_edges_nearest_the_defect_in_the_clean_stack_eV": {"valence": -3.8, "conduction": 0.78}, "those_edges_as_the_layer_of_defects_shifts_them_eV": {"valence": -3.73, "conduction": 0.85}, "peaks_that_it_adds_in_that_gap": [{"eV": -3.28, "state": "filled", "states_on_the_near_atoms": 1.2, "mostly_on": ["Si259", "O111", "O101"]}], "bader_electrons_gained_by_the_electrode": -2.22, "bader_charges": {"Si259": -0.88, "W75": 0.52, "W76": 0.75, "W78": 0.2, "W63": 0.07, "W69": 0.3, "Hf89": 2.56}, "their_changes_from_the_clean_stack": {"W75": 0.29, "W76": 0.28, "W78": 0.31, "W63": 0.03, "W69": 0.08, "Hf89": 0.15}, "spin_on_the_near_atoms_muB": 0.41, "shift_of_the_oxide's_bands_eV_by_distance_from_that_interface": {"4 Å": 0.09, "7 Å": 0.11, "9 Å": 0.07, "12 Å": 0.05, "14 Å": 0.04}}, "r²SCAN": {"oxide_edges_nearest_the_defect_in_the_clean_stack_eV": {"valence": -3.69, "conduction": 0.76}, "those_edges_as_the_layer_of_defects_shifts_them_eV": {"valence": -3.6, "conduction": 0.85}, "peaks_that_it_adds_in_that_gap": [{"eV": -3.17, "state": "filled", "states_on_the_near_atoms": 1.1, "mostly_on": ["Si259", "O111", "O101"]}], "bader_electrons_gained_by_the_electrode": -2.0, "bader_charges": {"Si259": -0.73, "W75": 0.48, "W76": 0.72, "W78": 0.19, "W63": 0.06, "W69": 0.29, "Hf89": 2.49}, "their_changes_from_the_clean_stack": {"W75": 0.25, "W76": 0.26, "W78": 0.28, "W63": 0.03, "W69": 0.06, "Hf89": 0.12}, "spin_on_the_near_atoms_muB": 0.0, "shift_of_the_oxide's_bands_eV_by_distance_from_that_interface": {"4 Å": 0.1, "7 Å": 0.11, "9 Å": 0.07, "12 Å": 0.05, "14 Å": 0.04}}, "PBEsol": {"oxide_edges_nearest_the_defect_in_the_clean_stack_eV": {"valence": -3.28, "conduction": 0.59}, "those_edges_as_the_layer_of_defects_shifts_them_eV": {"valence": -3.2, "conduction": 0.67}, "peaks_that_it_adds_in_that_gap": [{"eV": -2.88, "state": "filled", "states_on_the_near_atoms": 1.3, "mostly_on": ["Si259", "O111", "O101"]}], "bader_electrons_gained_by_the_electrode": -1.74, "bader_charges": {"Si259": -0.57, "W75": 0.45, "W76": 0.69, "W78": 0.18, "W63": 0.04, "W69": 0.27, "Hf89": 2.37}, "their_changes_from_the_clean_stack": {"W75": 0.21, "W76": 0.23, "W78": 0.23, "W63": 0.03, "W69": 0.03, "Hf89": 0.1}, "spin_on_the_near_atoms_muB": 0.0, "shift_of_the_oxide's_bands_eV_by_distance_from_that_interface": {"4 Å": 0.09, "7 Å": 0.09, "9 Å": 0.06, "12 Å": 0.04, "14 Å": 0.04}}}, "run_times": ["search of the defect's forms with the learned potential PET-MAD (258 atoms): 313 s on 16 vCPUs (AMD EPYC).", "relaxation with r²SCAN, 7 runs (258 atoms): 137 to 1,755 s each on 16 vCPUs (AMD EPYC, AMD EPYC 9755, Intel Xeon, Intel Xeon 6975P-C).", "single point with r²SCAN, 4 runs (258 atoms): 420 to 2,285 s each on 32 vCPUs (AMD EPYC, AMD EPYC 9755, Intel Xeon).", "relaxations with a learned potential, and not DFT (258 atoms): 10 s on one shared H100.", "relaxation with r²SCAN (258 atoms): 31 s on one H100.", "single point with HSE06, 2 runs (258 atoms): 244 to 377 s each on one H100.", "single point with LAK, 2 runs (258 atoms): 1,555 to 9,695 s each on 32 vCPUs (AMD EPYC, Intel Xeon).", "single point with PBEsol, 2 runs (258 atoms): 696 to 2,206 s each on 32 vCPUs (AMD EPYC, Intel Xeon)."]}